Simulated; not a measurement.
{"formula": "Ta6Fe7", "space_group": "R-3m", "property": "magnetic ground state among collinear orders", "method": {"name": "r²SCAN", "program": "dft", "known_error": "On metals of V to Ni other than oxides and halides in our tests, it told rightly whether a magnet has a net moment or is an antiferromagnet in 82 of 96, made strong magnets' net moments 14% too large on average, and gave moments to 13 of 22 that have no magnetic order."}, "notes": ["The moments are spins alone, and a site's is that within a sphere whose radius is about 0.4 of its atom's shortest bond.", "A label such as Ta2 counts that element's sites, in the structure's order.", "The values with spin–orbit coupling rest on a further run, with no atom moved and the spins started along c. All the others leave it out.", "r²SCAN can give a metal moments that are too large, or that the real one lacks, and can choose the wrong order."], "caution": "Some of these results are doubtful; see the notes after them.", "structure": {"cell": {"a": 4.891, "c": 26.875}, "sites": [["Ta", "6c", 0, 0, 0.1678], ["Ta", "6c", 0, 0, 0.3482], ["Ta", "6c", 0, 0, 0.452], ["Fe", "3a", 0, 0, 0], ["Fe", "18h", 0.1674, 0.8326, 0.9254]], "relaxed_in": "r²SCAN", "starting_structure": "a calculated one from the Materials Project"}, "values": {"magnetic_order": "antiferromagnetic", "kind_of_order_is_decided_in_this_method": true, "net_moment_μB_per_formula_unit": 0.0, "site_moments_μB": {"Ta2": [0.18, -0.18], "Ta3": [0.12, -0.12], "Fe1": [2.6, -2.6], "Fe2": [2.32, -2.32]}, "with_spin_orbit": {"sizes_of_spin_moments_μB": {"Ta": {"from": 0.01, "to": 0.17}, "Fe": {"from": 2.31, "to": 2.61}}}, "without_it_on_the_same_k_points": {"sizes_of_spin_moments_μB": {"Ta": {"from": 0.01, "to": 0.17}, "Fe": {"from": 2.32, "to": 2.61}}}, "list_of_orders": [{"order": "the ground state's order (spins opposed in none of the Fe2–Fe2 pairs at 2.45 Å, none of the Fe1–Fe2 pairs at 2.45 Å and all of the Fe2–Fe2 pairs at 4.97 Å)", "energy_meV_per_magnetic_atom": -14.3}, {"order": "parallel spins", "energy_meV_per_magnetic_atom": 0}, {"order": "spins opposed in none of the Fe2–Fe2 pairs at 2.45 Å, half of the Fe1–Fe2 pairs at 2.45 Å and all of the Fe2–Fe2 pairs at 4.97 Å", "energy_meV_per_magnetic_atom": 7.1}]}, "ground_state": {"method": "r²SCAN", "program": "dft", "energy_above_hull_meV_per_atom": 0}, "notes_on_the_results": {"notes": ["By their coarse meshes of k-points, the list's energies can be several meV off.", "Spins are parallel out to 4.90 Å, and opposed in all of the Fe2–Fe2 pairs at 4.95 Å and in none of the Fe1–Fe2 pairs at 5.47 Å. The spins form (001) layers 2.0 to 4.9 Å apart, three up and three down.", "This is the lowest state found from 24 collinear starts. The list's distances and energies, per Fe, are from rougher runs with fewer k-points, on the structure relaxed from parallel spins. With the two compared states relaxed and with the full k-points, this state lies 15.5 meV per Fe below parallel spins. The list leaves out further states, from +68 up."]}}